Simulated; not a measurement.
{"material": "CaRhSn2", "space_group": "Cmcm (63)", "method": "Plane-wave PAW DFT in our DFT code, on a perfect, fully ordered crystal, which may really be disordered, or stable only at another pressure or temperature. The main method, r²SCAN, relaxed it at 0 K within its space group, and searched its primitive cell for a lower electronic or magnetic state. Its Fermi surface is in r²SCAN, PBEsol, LAK (the meta-GGA of Lebeda, Aschebrock and Kümmel), HSE06 and r²SCAN with spin–orbit coupling, all from that structure and any moments, with no further search. Spin–orbit coupling is left out unless it's named. The interpolated bands were cut into sheets at a row of energies, for a thermal mean at 295 K, and Chambers's formula was summed over the electrons' semiclassical orbits on them, without magnetic breakdown. Except in any section on phonons, the scattering isn't calculated. Every state is assumed to have either the same mean free path λ or the same relaxation time, whose size then cancels from the weak-field Hall coefficient. In r²SCAN with spin–orbit coupling the sheets are the program's coarser ones, since the run with the usual ones failed. The Hall tensors for assumed scattering in r²SCAN with spin–orbit coupling, at 295 K, and any bands' parts of them, come instead from further runs, in which our own code summed the weak-field limit of Chambers's formula over the sheets' triangles, with no orbits. Those sheets were cut at the usual accuracy, though in r²SCAN with spin–orbit coupling without the program's optional refinement.", "definitions": "The Hall tensor R is that of E = (R B) × J, and is negative for electrons. Its mean is a third of its trace. The Hall density is 1/|eR|, from that mean, and counts the carriers only for a single round pocket. ρλ is the resistivity times an equal path, and its mean is that of the mean conductivity. The Hall mobility is the size of the mean R over the mean resistivity, so in an anisotropic metal it mixes directions. It's left out where the anisotropy is extreme, or puts it above the mobility for every choice of axes. The ballistic conductance is per area of the named plane. x lies along a, y in the plane of a and b, and z at right angles to both.", "tests": "Our tests, as shares of a Hall tensor's largest component (or of 0.5e-10 m³/C, if that is more), for assumed scattering: in the main method, finer meshes and sheets moved about 4,000 metals' tensors at 0 K by a median 0.3%, about one in 100 by over 10%, and the worst by 56%. Our own sum over the triangles stands in for the orbits where the usual sheets failed, where ρλ differs over tenfold between directions, or where the tensors at 0 and 295 K lie very far apart. In PBEsol, VASP with BoltzTraP2 repeated 131 cells of up to 8 atoms within a median 2.5% for equal paths and 5% for equal times, though a tenth were over about 20% off, and the worst 73%. The finer settings moved the mean transverse magnetoresistance at 100 T nm by a median 0.3% of itself and up to 20%, where it's over 0.001%. HSE06's k-mesh is twice as coarse as the others', and neither it nor the phonons' meshes were tested.", "lab_check": "Our Hall coefficients missed their lab check, which was fixed beforehand for equal paths. In 15 nonmagnetic compounds at room temperature, two of them silicides and none an aluminide, the main method's differed from the measured ones by a median 59%, with one sign wrong, and 5 of 14 elements' signs were wrong too. For equal times the compounds' differed by 57%, with no sign wrong. With the phonons' own scattering they differed by 39%, with no sign wrong, in the 14 that gave a value. Most of the measurements are of films or were read off figures, and three doubtful ones were left out. Other studies of three of our worst misses, which we looked for only afterwards, differ from those used by up to tenfold and lie nearer to ours, so these figures may overstate our errors up to twofold.", "series": ["Crystals in Cmcm with 2 Ca, 4 Sn and 2 X in the primitive cell: Hall coefficients"], "doubts": ["Some of these results are doubtful; see the notes after them."], "with_the_phonons'_scattering": "Its phonons weren't calculated, so its stability is unchecked too.", "Hall_coefficient_at_295_K_for_assumed_scattering_1e-10_m3_C": {"r²SCAN": {"equal_mean_free_paths": {"field along a": -1.16, "field along b": 6.32, "field along c": 2.53, "mean": 2.56}, "equal_relaxation_times": {"field along a": 2.1, "field along b": 5.41, "field along c": 3.61, "mean": 3.71}}, "PBEsol": {"equal_mean_free_paths": {"field along a": -2.06, "field along b": 4.31, "field along c": 2.36, "mean": 1.54}, "equal_relaxation_times": {"field along a": 1.66, "field along b": 4.41, "field along c": 3.38, "mean": 3.15}}, "LAK": {"equal_mean_free_paths": {"field along a": -0.333, "field along b": 6.98, "field along c": 2.79, "mean": 3.15}, "equal_relaxation_times": {"field along a": 2.7, "field along b": 5.54, "field along c": 3.62, "mean": 3.95}}, "HSE06": {"equal_mean_free_paths": {"field along a": 0.324, "field along b": 6.07, "field along c": 2.52, "mean": 2.97}, "equal_relaxation_times": {"field along a": 2.87, "field along b": 5.35, "field along c": 3.69, "mean": 3.97}}, "r²SCAN with spin–orbit coupling": {"equal_mean_free_paths": {"field along a": -1.32, "field along b": 6.49, "field along c": 2.62, "mean": 2.6}, "equal_relaxation_times": {"field along a": 1.93, "field along b": 5.67, "field along c": 3.65, "mean": 3.75}}}, "its_mean_for_equal_paths": {"sign": "All 5 methods with a value have it positive, though they share that assumption.", "range_across_methods_1e-10_m3_C": 1.61, "as_percent_of_their_mean_size": 63.0}, "from_that_mean": {"r²SCAN": {"sign": "as of holes", "Hall_density_1e22_per_cm3": 2.44, "Hall_density_per_atom": 0.542, "Hall_mobility_for_each_nm_of_path_cm2_V_s": 1.35}, "PBEsol": {"sign": "as of holes", "Hall_density_1e22_per_cm3": 4.06, "Hall_density_per_atom": 0.903, "Hall_mobility_for_each_nm_of_path_cm2_V_s": 0.84}, "LAK": {"sign": "as of holes", "Hall_density_1e22_per_cm3": 1.98, "Hall_density_per_atom": 0.441, "Hall_mobility_for_each_nm_of_path_cm2_V_s": 1.59}, "HSE06": {"sign": "as of holes", "Hall_density_1e22_per_cm3": 2.1, "Hall_density_per_atom": 0.467, "Hall_mobility_for_each_nm_of_path_cm2_V_s": 1.54}, "r²SCAN with spin–orbit coupling": {"sign": "as of holes", "Hall_density_1e22_per_cm3": 2.41, "Hall_density_per_atom": 0.535, "Hall_mobility_for_each_nm_of_path_cm2_V_s": 1.34}}, "by_band_in_r²SCAN_for_equal_paths": {"about": "The bands near the Fermi level, upwards in energy, but for those with next to no part. Two that a screw axis sticks together on a face of the zone count as one.", "bands": [{"percent_of_the_conductivity": 21.6, "part_of_the_mean_Hall_coefficient_1e-10_m3_C": 3.81}, {"percent_of_the_conductivity": 75.5, "part_of_the_mean_Hall_coefficient_1e-10_m3_C": -0.366}, {"percent_of_the_conductivity": 2.9, "part_of_the_mean_Hall_coefficient_1e-10_m3_C": -0.88}]}, "magnetoresistance": {"about": "The rise of the resistivity in a field, in % and to no finer than 0.001, for equal paths. It depends only on the field times the path. A mean is over fields and currents along x, y and z. These values have no lab check.", "transverse_mean": {"r²SCAN": {"100 T nm": 2.1, "1000 T nm": 40.0}, "PBEsol": {"100 T nm": 2.1, "1000 T nm": 43.0}, "LAK": {"100 T nm": 2.0, "1000 T nm": 37.0}, "HSE06": {"100 T nm": 2.1, "1000 T nm": 37.0}, "r²SCAN with spin–orbit coupling": {"100 T nm": 2.1, "1000 T nm": 43.0}}, "longitudinal_mean": {"r²SCAN": {"100 T nm": 0.66, "1000 T nm": 11.0}, "PBEsol": {"100 T nm": 0.69, "1000 T nm": 12.0}, "LAK": {"100 T nm": 0.66, "1000 T nm": 12.0}, "HSE06": {"100 T nm": 0.71, "1000 T nm": 12.0}, "r²SCAN with spin–orbit coupling": {"100 T nm": 0.55, "1000 T nm": 10.0}}, "in_r²SCAN_at_100_T_nm": {"field along x": {"current along x": 0.37, "current along y": 1.5, "current along z": 2.8}, "field along y": {"current along x": 1.4, "current along y": 0.74, "current along z": 5.3}, "field along z": {"current along x": 0.51, "current along y": 0.97, "current along z": 0.88}}}, "Fermi_surface": {"r²SCAN": {"rho_lambda_1e-16_ohm_m2": {"along a": 15.1, "along b": 25.1, "along c": 19.3, "mean": 19.0}, "mean_speed_1e5_m_s": 6.83, "ballistic_conductance_1e15_S_m2": {"(001)": 0.38, "(100)": 0.448, "(010)": 0.307, "(110)": 0.436, "(101)": 0.44, "(011)": 0.377, "(111)": 0.432}}, "PBEsol": {"rho_lambda_1e-16_ohm_m2": {"along a": 14.7, "along b": 23.3, "along c": 18.8, "mean": 18.3}, "mean_speed_1e5_m_s": 6.33, "ballistic_conductance_1e15_S_m2": {"(001)": 0.392, "(100)": 0.463, "(010)": 0.326, "(110)": 0.453, "(101)": 0.454, "(011)": 0.394, "(111)": 0.447}}, "LAK": {"rho_lambda_1e-16_ohm_m2": {"along a": 15.4, "along b": 25.8, "along c": 21.1, "mean": 19.8}, "mean_speed_1e5_m_s": 6.99, "ballistic_conductance_1e15_S_m2": {"(001)": 0.355, "(100)": 0.438, "(010)": 0.296, "(110)": 0.425, "(101)": 0.424, "(011)": 0.355, "(111)": 0.417}}, "HSE06": {"rho_lambda_1e-16_ohm_m2": {"along a": 15.6, "along b": 24.5, "along c": 19.7, "mean": 19.2}, "mean_speed_1e5_m_s": 7.96, "ballistic_conductance_1e15_S_m2": {"(001)": 0.374, "(100)": 0.438, "(010)": 0.308, "(110)": 0.428, "(101)": 0.43, "(011)": 0.375, "(111)": 0.424}}, "r²SCAN with spin–orbit coupling": {"rho_lambda_1e-16_ohm_m2": {"along a": 15.2, "along b": 25.2, "along c": 20.0, "mean": 19.3}, "mean_speed_1e5_m_s": 6.66, "ballistic_conductance_1e15_S_m2": {"(001)": 0.367, "(100)": 0.447, "(010)": 0.305, "(110)": 0.434, "(101)": 0.436, "(011)": 0.369, "(111)": 0.427}}}, "at_0_K": {"Hall_coefficient_1e-10_m3_C": {"r²SCAN": {"equal_mean_free_paths": {"field along a": -1.34, "field along b": 7.76, "field along c": 2.56, "mean": 2.99}, "equal_relaxation_times": {"field along a": 2.07, "field along b": 6.45, "field along c": 3.66, "mean": 4.06}}}, "largest_change_of_a_component_with_finer_meshes_and_sheets_in_r²SCAN": {"equal_mean_free_paths": {"1e-10_m3_C": 0.005, "percent_of_the_largest_component": 0.1}, "equal_relaxation_times": {"1e-10_m3_C": 0.005, "percent_of_the_largest_component": 0.1}}}, "copper_calculated_likewise": {"Hall_coefficient_at_295_K_1e-10_m3_C": {"with_the_phonons'_scattering": {"r²SCAN": -0.399, "PBEsol": -0.389, "RPBE": -0.477}, "equal_mean_free_paths": {"r²SCAN": -0.357, "PBEsol": -0.358, "LAK": -0.35, "HSE06": -0.375}, "equal_relaxation_times": {"r²SCAN": -0.452, "PBEsol": -0.453, "LAK": -0.444, "HSE06": -0.472}}, "transverse_magnetoresistance_at_100_T_nm_percent": {"r²SCAN": 0.027, "PBEsol": 0.027, "LAK": 0.027, "HSE06": 0.028}}, "structure_in_r²SCAN": {"conventional_cell": {"lengths_A": [4.3622, 10.8953, 7.4819], "angles_deg": [90.0, 90.0, 90.0]}, "primitive_vectors_A": [[2.1811, -5.4476, 0.0], [2.1811, 5.4476, 0.0], [0.0, 0.0, 7.4819]], "fractional_sites": [["Ca", 0.9338, 0.0662, 0.25], ["Ca", 0.0662, 0.9338, 0.75], ["Rh", 0.2103, 0.7897, 0.25], ["Rh", 0.7897, 0.2103, 0.75], ["Sn", 0.6455, 0.3545, 0.0476], ["Sn", 0.3545, 0.6455, 0.5476], ["Sn", 0.6455, 0.3545, 0.4524], ["Sn", 0.3545, 0.6455, 0.9524]]}, "notes_on_the_results": {"doubts": ["In HSE06 the program warned of a possible lower state, with a gap or unpaired spins, though true metals can get that warning too. None was searched for.", "For a field along at least one axis, the Hall coefficient's sign depends on the scattering."]}, "run_times": ["r²SCAN relaxation of the crystal, with a search for lower electronic states, in our DFT code (8 atoms): 155 s on 32 vCPUs (Intel Xeon).", "r²SCAN Fermi sheets at 295 K, with their orbits in a magnetic field, in our DFT code (8 atoms): 479 s on 16 vCPUs (Intel Xeon).", "r²SCAN Fermi sheets at 0 K, with their orbits in a magnetic field, in our DFT code, 2 runs (8 atoms): 93 to 248 s each on 16 vCPUs (Intel Xeon).", "PBEsol Fermi sheets at 295 K, with their orbits in a magnetic field, in our DFT code (8 atoms): 114 s on 16 vCPUs (Intel Xeon).", "LAK Fermi sheets at 295 K, with their orbits in a magnetic field, in our DFT code (8 atoms): 313 s on 16 vCPUs (Intel Xeon).", "HSE06 Fermi sheets at 295 K, with their orbits in a magnetic field, in our DFT code (8 atoms): 353 s on 16 vCPUs (Intel Xeon).", "r²SCAN with spin–orbit coupling Fermi sheets at 295 K, with their orbits in a magnetic field, in our DFT code, in which at least one calculation stopped for want of memory: 504 s on 16 vCPUs (Intel Xeon).", "r²SCAN with spin–orbit coupling Fermi sheets at 295 K, with their orbits in a magnetic field, in our DFT code (8 atoms): 64 s on 16 vCPUs (AMD EPYC).", "r²SCAN with spin–orbit coupling Fermi sheets at 295 K, for the sum over their triangles, in our DFT code (8 atoms): 233 s on 16 vCPUs (AMD EPYC)."]}